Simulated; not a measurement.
{"material": "amorphous SiO₂/largely crystalline HfO₂ with an oxide layer of Ga", "family": "dipole layers between amorphous silica and largely crystalline hafnia", "design": {"dopant": "Ga", "codopant": null, "share": 50}, "added_cations_1e14_per_cm2": {"Ga": 7.26}, "method": "Learned potentials made this structure. NEP89 quenched the two films, and PET-MAD relaxed them, and then, with every mass set to 25 u, melted the middle of the stack at 5000 K, held it at 3200 K for 4.5 ps, cooled it to 1400 K in 9 ps and then to 100 K, and relaxed it. r²SCAN at 500 eV (PAW, Γ point, dipole correction) then relaxed it for up to 12 steps, towards 0.12 eV/Å. Atoms tagged 0 stayed where the potentials put them, and those tagged 2 moved as one body. The undoped stacks' and crystalline oxides' values were calculated beforehand in the DFT code, with the same PAW files. A threshold shift is the vacuum step of a blank, which is the same stack with a layer of HfO₂, less this stack's.", "check_against_measurements": "This method missed its check: for six elements, differences between mean shifts were 0.32 V off, where 0.25 was allowed and predicting no change gives 0.44. That supports a large change's direction, and not its size. The other quantities are unchecked. No measured shift was compared for Ga.", "limits": "There is no silicon channel, gate metal or fixed charge, and the layer was put at the interface by hand. The potentials have no explicit long-range electrostatics. PET-MAD's energies favour large dipoles more than r²SCAN's do, so it probably exaggerates differences between layers. The slab's free faces can set its gap. The melt's height is fixed by an assumed volume for each oxide, which the added thickness mostly repeats.", "note": "This is one small glass. Its step scatters from glass to glass by 0.6 to 1.2 V, depending on the layer, so only the mean of many is a prediction. A state's shares are as the DFT code divides it among the atoms, and another division would give other shares.", "zero_of_the_shifts": "The blank only adds HfO₂ to HfO₂, which should shift nothing, yet its vacuum step lies 0.26 ± 0.05 V from that of the stack with no layer, for an unknown cause. So the zero of these shifts is unsure by about that much, and those from the blank were mostly more negative than the measured ones.", "threshold_shift_of_all_cells_V": {"mean": 0.137, "standard_error": 0.067, "cells": 128, "mean_from_the_stack_with_no_layer": 0.402}, "r2SCAN": {"vacuum_step_hafnia_less_silica_eV": -0.344, "slab_gap_eV": 3.881, "highest_filled_state_shares": {"O": 0.96, "Si": 0.0, "Hf": 0.04, "Ga": 0.0}, "lowest_empty_state_shares": {"O": 0.58, "Si": 0.05, "Hf": 0.12, "Ga": 0.25}, "threshold_shift_V": -0.11, "largest_force_left_eV_per_angstrom": 0.075, "dopants": {"Ga": {"effective_coordination_number": 4.06, "oxygen_bond_angstrom": 1.868, "share_of_its_oxygens_on_Si": 0.33, "share_of_its_oxygens_on_Hf": 0.71}}, "Si_O_Si_bridges": 43, "oxygens_on_one_Si": 11, "O_O_bonds": 0}, "structure_from_the_learned_potentials": {"cell_angstrom": [10.5, 10.5, 29.0], "elements": "O O Si Si Si O O O Si O O Si O O Si O Si O Si Si O O O O O Si O Si O O O O Si O Si Si O O Si O O O O Si O O O O O O Si O O Si O O O O O O Si O Si O Si Si O O O Si Si O O O O O O O Hf O O Hf O Hf O Hf Hf O Hf O Hf Hf O O Hf O O O Hf O O O O O O Hf O O Hf O O Hf O O Hf O Hf O Hf O Hf Hf Hf O Hf O Hf O O O Hf O O O O O O O O O Hf O O Hf Ga Ga Ga O O Ga O O O O O O O Ga Ga O O Ga O Ga", "tags": "11100011100110011011101000011110000000100010011110101111001111101011100022111121112122111221121122212221122111211111211112212211121212112211111211111111111111111111", "positions_angstrom": [[4.913, 9.326, 10.837], [9.714, 0.869, 10.465], [0.852, 6.401, 11.219], [5.177, 0.056, 7.006], [10.236, 8.836, 7.392], [8.065, 0.122, 8.705], [3.444, 3.823, 12.29], [1.7, 10.312, 10.615], [6.461, 2.627, 11.145], [1.141, 4.42, 7.785], [4.697, 5.555, 5.825], [1.92, 3.379, 11.9], [8.455, 1.113, 12.747], [2.021, 5.082, 5.42], [1.091, 3.98, 6.219], [2.449, 7.532, 17.708], [4.681, 9.118, 12.425], [6.965, 6.523, 6.968], [9.1, 10.047, 9.787], [4.816, 4.703, 9.618], [1.198, 6.348, 9.625], [5.476, 10.496, 8.569], [8.082, 6.842, 9.364], [4.266, 1.364, 6.607], [8.49, 2.088, 6.976], [3.159, 6.142, 5.951], [2.283, 10.496, 5.635], [5.135, 0.236, 10.092], [1.253, 4.94, 11.833], [1.749, 2.563, 10.456], [5.226, 5.904, 10.614], [9.384, 10.019, 6.596], [2.674, 8.983, 6.149], [4.204, 9.258, 6.726], [2.622, 1.268, 6.619], [8.585, 3.684, 6.632], [8.774, 4.814, 7.813], [2.877, 6.382, 7.538], [2.269, 1.154, 9.827], [6.706, 0.15, 6.399], [2.934, 7.616, 5.267], [1.292, 8.655, 6.98], [0.614, 10.057, 13.077], [8.154, 0.487, 7.127], [1.854, 2.555, 6.04], [8.483, 9.007, 10.857], [3.221, 4.669, 9.428], [7.996, 2.922, 10.738], [6.271, 2.884, 12.736], [9.471, 7.399, 7.199], [8.752, 4.034, 15.666], [7.084, 4.106, 6.041], [7.204, 7.03, 11.869], [9.09, 1.966, 11.464], [6.278, 1.015, 10.946], [4.67, 7.537, 12.618], [10.009, 3.853, 5.786], [5.543, 4.683, 8.189], [10.248, 2.811, 12.166], [9.764, 6.679, 11.4], [8.41, 7.373, 10.856], [5.782, 5.352, 13.265], [1.655, 9.436, 11.98], [2.164, 1.002, 8.179], [5.718, 6.432, 12.052], [2.068, 5.464, 8.601], [1.814, 2.083, 13.054], [3.83, 1.146, 10.213], [5.386, 3.352, 10.26], [8.352, 6.4, 7.831], [6.032, 5.204, 6.715], [10.206, 9.215, 8.972], [9.357, 3.196, 22.088], [1.851, 10.057, 21.47], [9.815, 1.654, 20.148], [4.777, 3.036, 19.224], [5.722, 9.909, 13.333], [3.156, 9.776, 12.769], [3.293, 8.457, 21.918], [0.18, 8.434, 19.751], [2.221, 5.141, 16.661], [9.007, 8.215, 18.515], [9.935, 8.54, 23.733], [5.825, 3.527, 20.861], [1.882, 1.462, 23.394], [3.062, 1.42, 21.732], [3.463, 9.172, 18.268], [4.98, 5.568, 20.868], [6.612, 1.099, 13.795], [4.111, 3.239, 21.884], [8.668, 1.278, 21.884], [0.564, 0.019, 19.789], [4.478, 0.265, 19.477], [6.792, 4.613, 22.629], [6.028, 10.158, 20.714], [6.937, 0.893, 15.677], [9.748, 6.89, 21.847], [7.194, 7.603, 23.659], [5.919, 6.477, 22.708], [1.872, 10.424, 18.061], [9.862, 10.032, 21.593], [1.486, 3.412, 21.595], [1.962, 8.508, 23.548], [5.375, 8.332, 18.499], [3.474, 2.294, 16.992], [0.608, 6.783, 23.308], [1.705, 6.672, 21.61], [5.937, 3.228, 17.101], [6.112, 6.908, 19.645], [2.328, 4.921, 19.693], [1.874, 4.888, 23.617], [8.401, 0.656, 17.043], [7.844, 9.124, 16.992], [4.595, 1.813, 14.157], [7.25, 4.525, 17.962], [7.733, 6.557, 18.438], [8.701, 5.1, 21.849], [7.038, 0.848, 18.51], [0.616, 3.329, 19.801], [5.415, 5.548, 18.142], [1.332, 6.736, 19.469], [3.005, 5.033, 21.909], [0.493, 3.245, 23.289], [2.992, 8.117, 19.99], [8.364, 8.4, 22.254], [9.877, 1.28, 23.576], [5.235, 1.422, 17.864], [10.121, 5.023, 20.123], [10.454, 6.78, 17.865], [7.361, 10.193, 22.252], [4.07, 4.223, 17.387], [9.898, 5.071, 23.629], [0.798, 7.789, 15.084], [5.378, 8.248, 21.471], [7.408, 6.682, 21.27], [4.715, 10.12, 16.869], [3.923, 6.624, 22.97], [4.289, 10.381, 22.156], [9.811, 0.265, 15.373], [7.625, 8.818, 20.016], [10.329, 1.729, 13.939], [1.94, 1.586, 20.07], [6.698, 1.725, 21.157], [0.669, 10.13, 23.182], [0.895, 3.928, 16.444], [1.246, 6.804, 16.491], [0.654, 9.533, 14.941], [5.648, 7.544, 15.505], [9.722, 10.196, 18.227], [4.652, 3.695, 13.631], [7.472, 4.271, 19.93], [10.099, 4.929, 15.692], [8.644, 3.186, 17.11], [7.498, 5.088, 15.804], [1.552, 7.824, 11.765], [4.567, 4.572, 15.346], [1.014, 2.415, 15.44], [6.051, 8.76, 16.737], [3.024, 0.964, 13.95], [0.919, 2.797, 17.899], [8.776, 2.917, 14.528], [5.916, 5.852, 15.096], [2.178, 0.114, 15.342], [1.887, 1.353, 16.85]]}, "structure_after_r2SCAN": {"cell_angstrom": [10.5, 10.5, 29.0], "elements": "O O Si Si Si O O O Si O O Si O O Si O Si O Si Si O O O O O Si O Si O O O O Si O Si Si O O Si O O O O Si O O O O O O Si O O Si O O O O O O Si O Si O Si Si O O O Si Si O O O O O O O Hf O O Hf O Hf O Hf Hf O Hf O Hf Hf O O Hf O O O Hf O O O O O O Hf O O Hf O O Hf O O Hf O Hf O Hf O Hf Hf Hf O Hf O Hf O O O Hf O O O O O O O O O Hf O O Hf Ga Ga Ga O O Ga O O O O O O O Ga Ga O O Ga O Ga", "tags": "11100011100110011011101000011110000000100010011110101111001111101011100022111121112122111221121122212221122111211111211112212211121212112211111211111111111111111111", "positions_angstrom": [[4.949, 9.29, 10.818], [9.728, 0.873, 10.46], [0.832, 6.362, 11.192], [5.177, 0.056, 7.006], [10.236, 8.836, 7.392], [8.065, 0.122, 8.705], [3.25, 3.719, 12.398], [1.706, 10.247, 10.601], [6.484, 2.615, 11.166], [1.141, 4.42, 7.785], [4.697, 5.555, 5.825], [1.724, 3.258, 11.918], [8.51, 1.098, 12.733], [2.021, 5.082, 5.42], [1.091, 3.98, 6.219], [2.464, 7.355, 17.708], [4.692, 9.049, 12.399], [6.965, 6.523, 6.968], [9.102, 10.05, 9.79], [4.811, 4.686, 9.616], [1.175, 6.349, 9.592], [5.476, 10.496, 8.569], [8.069, 6.841, 9.359], [4.266, 1.364, 6.607], [8.49, 2.088, 6.976], [3.159, 6.142, 5.951], [2.283, 10.496, 5.635], [5.146, 0.216, 10.099], [1.185, 4.895, 11.767], [1.718, 2.503, 10.426], [5.216, 5.9, 10.59], [9.384, 10.019, 6.596], [2.674, 8.983, 6.149], [4.204, 9.258, 6.726], [2.622, 1.268, 6.619], [8.585, 3.684, 6.632], [8.774, 4.814, 7.813], [2.877, 6.382, 7.538], [2.269, 1.106, 9.833], [6.706, 0.15, 6.399], [2.934, 7.616, 5.267], [1.292, 8.655, 6.98], [0.614, 9.889, 13.077], [8.154, 0.487, 7.127], [1.854, 2.555, 6.04], [8.466, 9.007, 10.846], [3.218, 4.652, 9.415], [8.029, 2.936, 10.796], [6.264, 2.83, 12.758], [9.471, 7.399, 7.199], [8.836, 3.927, 15.652], [7.084, 4.106, 6.041], [7.192, 7.001, 11.866], [9.147, 1.979, 11.482], [6.301, 1.005, 10.929], [4.647, 7.474, 12.599], [10.009, 3.853, 5.786], [5.543, 4.683, 8.189], [10.362, 2.798, 12.166], [9.753, 6.693, 11.385], [8.393, 7.371, 10.854], [5.74, 5.265, 13.214], [1.675, 9.352, 11.958], [2.164, 1.002, 8.179], [5.709, 6.383, 12.045], [2.068, 5.464, 8.601], [1.782, 1.816, 12.989], [3.83, 1.107, 10.234], [5.397, 3.356, 10.297], [8.352, 6.4, 7.831], [6.032, 5.204, 6.715], [10.206, 9.215, 8.972], [9.395, 2.986, 22.111], [1.889, 9.846, 21.492], [9.866, 1.45, 20.185], [4.803, 2.829, 19.251], [5.759, 9.806, 13.303], [3.173, 9.691, 12.738], [3.331, 8.247, 21.94], [0.204, 8.234, 19.782], [2.262, 4.934, 16.685], [9.038, 8.028, 18.542], [9.973, 8.33, 23.755], [5.864, 3.318, 20.885], [1.92, 1.252, 23.417], [3.1, 1.21, 21.754], [3.52, 8.979, 18.273], [5.0, 5.361, 20.891], [6.61, 1.005, 13.767], [4.149, 3.028, 21.906], [8.706, 1.067, 21.906], [0.598, -0.167, 19.806], [4.535, 0.039, 19.491], [6.83, 4.402, 22.651], [6.045, 9.949, 20.788], [7.046, 0.754, 15.601], [9.786, 6.68, 21.87], [7.232, 7.393, 23.682], [5.957, 6.266, 22.73], [1.924, 10.221, 18.071], [9.9, 9.821, 21.615], [1.524, 3.202, 21.617], [2.0, 8.298, 23.57], [5.404, 8.088, 18.469], [3.517, 2.098, 17.001], [0.646, 6.573, 23.33], [1.743, 6.462, 21.632], [5.973, 3.044, 17.113], [6.142, 6.686, 19.654], [2.314, 4.716, 19.668], [1.912, 4.677, 23.64], [8.449, 0.444, 17.029], [7.879, 8.942, 16.997], [4.6, 1.688, 14.124], [7.296, 4.347, 17.951], [7.759, 6.379, 18.43], [8.739, 4.89, 21.872], [7.104, 0.73, 18.451], [0.688, 3.156, 19.806], [5.434, 5.351, 18.149], [1.41, 6.595, 19.465], [3.043, 4.823, 21.931], [0.531, 3.035, 23.311], [3.045, 7.929, 20.0], [8.402, 8.19, 22.277], [9.915, 1.07, 23.599], [5.269, 1.247, 17.901], [10.088, 4.753, 20.168], [10.492, 6.588, 17.893], [7.399, 9.983, 22.275], [4.11, 4.034, 17.384], [9.936, 4.86, 23.652], [0.853, 7.594, 15.091], [5.416, 8.038, 21.493], [7.439, 6.484, 21.285], [4.776, 9.938, 16.878], [3.961, 6.413, 22.992], [4.327, 10.171, 22.178], [9.888, 0.081, 15.371], [7.644, 8.632, 20.024], [10.388, 1.525, 13.966], [1.991, 1.38, 20.089], [6.729, 1.515, 21.168], [0.707, 9.92, 23.205], [0.936, 3.716, 16.463], [1.251, 6.575, 16.494], [0.724, 9.332, 14.934], [5.72, 7.379, 15.466], [9.765, 10.002, 18.238], [4.584, 3.588, 13.605], [7.454, 4.099, 19.913], [10.195, 4.81, 15.72], [8.714, 3.08, 17.087], [7.545, 4.934, 15.76], [1.589, 7.749, 11.733], [4.613, 4.408, 15.335], [1.11, 2.246, 15.408], [6.09, 8.563, 16.735], [3.027, 0.84, 13.96], [0.925, 2.545, 17.892], [8.925, 2.82, 14.512], [5.957, 5.683, 15.064], [2.229, -0.075, 15.342], [1.934, 1.154, 16.868]]}, "run_times": ["melt and quench of 2 cells with the learned potential PET-MAD, 64 runs (164 atoms): 2,658 to 6,344 s each on 4 vCPUs (AMD EPYC, Intel Xeon).", "r²SCAN relaxation, 128 runs (164 atoms): 89 to 1,094 s each on 16 vCPUs (AMD EPYC, Intel Xeon).", "HSE06 single point, 4 runs (164 atoms): 358 to 728 s each on 16 vCPUs (AMD EPYC, Intel Xeon)."]}